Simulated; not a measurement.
{"material": "amorphous SiO₂/largely crystalline HfO₂ with an oxide layer of 50% Sr and 50% Ti", "family": "dipole layers between amorphous silica and largely crystalline hafnia", "design": {"dopant": "Sr", "codopant": "Ti", "share": 50}, "added_cations_1e14_per_cm2": {"Sr": 3.63, "Ti": 3.63}, "method": "Learned potentials made this structure. NEP89 quenched the two films, and PET-MAD relaxed them, and then, with every mass set to 25 u, melted the middle of the stack at 5000 K, held it at 3200 K for 4.5 ps, cooled it to 1400 K in 9 ps and then to 100 K, and relaxed it. r²SCAN at 500 eV (PAW, Γ point, dipole correction) then relaxed it for up to 12 steps, towards 0.12 eV/Å. Atoms tagged 0 stayed where the potentials put them, and those tagged 2 moved as one body. The undoped stacks' and crystalline oxides' values were calculated beforehand in the DFT code, with the same PAW files. A threshold shift is the vacuum step of a blank, which is the same stack with a layer of HfO₂, less this stack's.", "check_against_measurements": "This method missed its check: for six elements, differences between mean shifts were 0.32 V off, where 0.25 was allowed and predicting no change gives 0.44. That supports a large change's direction, and not its size. The other quantities are unchecked. Measured with Sr alone, in other stacks: the most negative of five caps of unknown dose (Kirsch et al., Applied Physics Letters, 2008), whose shifts were 0.25 to 0.6 V in size (Sivasubramani et al., VLSI Symposium 2007). Measured with Ti alone, in other stacks: about +0.25 V for 1 nm of its oxide (Maeng et al., Applied Physics Letters 96, 082905, 2010).", "limits": "There is no silicon channel, gate metal or fixed charge, and the layer was put at the interface by hand. The potentials have no explicit long-range electrostatics. PET-MAD's energies favour large dipoles more than r²SCAN's do, so it probably exaggerates differences between layers. The slab's free faces can set its gap. The melt's height is fixed by an assumed volume for each oxide, which the added thickness mostly repeats.", "note": "This is one small glass. Its step scatters from glass to glass by 0.6 to 1.2 V, depending on the layer, so only the mean of many is a prediction. A state's shares are as the DFT code divides it among the atoms, and another division would give other shares.", "zero_of_the_shifts": "The blank only adds HfO₂ to HfO₂, which should shift nothing, yet its vacuum step lies 0.26 ± 0.05 V from that of the stack with no layer, for an unknown cause. So the zero of these shifts is unsure by about that much, and those from the blank were mostly more negative than the measured ones.", "threshold_shift_of_all_cells_V": {"mean": -0.597, "standard_error": 0.075, "cells": 128, "mean_from_the_stack_with_no_layer": -0.332}, "r2SCAN": {"vacuum_step_hafnia_less_silica_eV": -1.8, "slab_gap_eV": 2.761, "highest_filled_state_shares": {"Si": 0.04, "O": 0.95, "Hf": 0.0, "Ti": 0.0, "Sr": 0.01}, "lowest_empty_state_shares": {"Si": 0.0, "O": 0.21, "Hf": 0.04, "Ti": 0.75, "Sr": 0.0}, "threshold_shift_V": 0.005, "largest_force_left_eV_per_angstrom": 0.073, "dopants": {"Sr": {"effective_coordination_number": 4.7, "oxygen_bond_angstrom": 2.479, "share_of_its_oxygens_on_Si": 0.2, "share_of_its_oxygens_on_Hf": 0.75}, "Ti": {"effective_coordination_number": 3.91, "oxygen_bond_angstrom": 1.853, "share_of_its_oxygens_on_Si": 0.18, "share_of_its_oxygens_on_Hf": 0.71}}, "Si_O_Si_bridges": 45, "oxygens_on_one_Si": 6, "O_O_bonds": 0}, "structure_from_the_learned_potentials": {"cell_angstrom": [10.5, 10.5, 29.0], "elements": "Si O O Si O O Si O O O O O O O O O O O Si Si O Si O O O O Si Si O O Si O O Si Si O Si O Si Si O O O O Si Si O O O O O O O Si Si O O O Si Si Si O O Si O O O Si O O O Si O O O O Hf O O O O Hf O O O O Hf O O O O O O Hf O Hf O O Hf O O O O Hf Hf Hf Hf Hf O Hf Hf Hf Hf O Hf Hf Hf O Hf O O O O Hf O Hf O O O O O O O O O O Hf O O Hf O Hf O O O O O Ti O Sr Ti O Sr O O O O Sr O Ti O Sr O Ti", "tags": "00100110100011011001000010011011101100100111100001101101110010010111010111121121111211222212122221221222112121112122112211122111221212221122211211111111111111111111", "positions_angstrom": [[9.808, 4.388, 6.063], [6.827, 3.411, 7.857], [9.48, 6.92, 12.084], [0.954, 9.727, 6.51], [6.502, 7.398, 5.514], [4.866, 6.737, 9.894], [3.021, 4.542, 9.252], [2.878, 5.903, 8.419], [8.424, 7.653, 9.843], [0.759, 0.532, 5.525], [5.803, 4.938, 6.066], [9.678, 7.114, 7.518], [3.022, 5.726, 13.496], [4.396, 1.288, 11.614], [9.866, 4.404, 7.678], [2.841, 8.31, 9.143], [6.456, 5.796, 12.585], [4.779, 7.23, 7.352], [6.358, 0.833, 6.498], [8.541, 0.302, 11.181], [8.28, 4.0, 5.669], [10.03, 7.358, 5.955], [0.396, 3.266, 5.57], [7.738, 0.859, 7.397], [6.421, 4.069, 10.47], [0.888, 8.255, 5.829], [6.811, 3.658, 6.26], [9.455, 8.11, 10.991], [2.512, 9.836, 11.275], [4.859, 0.7, 7.215], [0.041, 4.109, 9.127], [2.456, 7.264, 11.552], [6.177, 2.221, 15.518], [3.263, 0.778, 7.649], [5.835, 3.308, 9.142], [3.091, 4.744, 10.892], [3.914, 7.117, 8.695], [10.159, 9.804, 7.532], [5.707, 0.66, 10.668], [6.037, 6.415, 6.71], [4.265, 3.652, 8.676], [8.996, 1.565, 14.912], [5.867, 1.736, 9.493], [1.612, 3.814, 8.935], [2.395, 5.695, 12.015], [0.844, 1.93, 6.375], [7.196, 6.24, 7.868], [6.655, 10.052, 5.517], [10.175, 5.834, 5.388], [1.79, 1.812, 11.482], [10.06, 5.438, 9.967], [2.39, 1.992, 6.938], [0.422, 8.486, 10.425], [2.94, 0.844, 10.876], [7.415, 8.677, 5.912], [8.679, 9.295, 11.754], [9.658, 1.125, 11.975], [3.108, 0.966, 9.274], [9.21, 0.554, 8.044], [8.287, 7.394, 8.287], [0.253, 2.286, 11.683], [6.299, 2.237, 5.654], [8.869, 8.301, 5.267], [2.052, 8.462, 10.531], [10.222, 1.77, 7.575], [7.072, 0.834, 11.582], [5.429, 9.671, 10.343], [6.939, 4.436, 11.985], [7.6, 8.695, 7.554], [8.928, 0.363, 9.616], [2.43, 9.941, 7.178], [9.884, 5.436, 11.584], [6.298, 0.078, 20.061], [9.849, 7.842, 19.795], [0.854, 2.738, 17.96], [6.247, 8.98, 23.721], [4.468, 6.572, 19.577], [9.631, 5.35, 20.087], [2.749, 8.983, 23.723], [10.046, 0.056, 20.034], [6.654, 9.994, 16.216], [1.116, 6.769, 19.635], [8.344, 0.204, 18.178], [4.494, 6.577, 21.719], [3.777, 2.306, 14.612], [0.889, 5.402, 18.182], [4.492, 2.579, 23.295], [9.745, 6.541, 23.68], [0.996, 9.302, 21.91], [2.746, 3.728, 23.733], [6.823, 3.114, 13.006], [6.243, 1.286, 23.666], [6.085, 2.751, 19.852], [2.746, 10.417, 22.19], [0.988, 1.332, 21.71], [6.248, 10.418, 22.193], [4.492, 1.327, 21.71], [3.884, 2.397, 17.608], [9.747, 10.421, 22.196], [9.747, 8.985, 23.728], [6.28, 5.521, 20.048], [4.497, 9.3, 21.904], [7.996, 1.33, 21.714], [4.497, 7.833, 23.3], [1.1, 1.559, 19.69], [6.478, 9.556, 18.202], [0.993, 2.579, 23.3], [7.709, 1.239, 16.377], [6.24, 3.728, 23.723], [7.754, 1.706, 19.616], [7.944, 6.676, 19.479], [4.604, 0.847, 16.265], [7.998, 7.834, 23.3], [2.68, 0.266, 19.954], [6.244, 5.168, 22.199], [2.744, 5.169, 22.206], [9.739, 4.064, 18.487], [0.722, 9.235, 17.77], [0.996, 7.836, 23.305], [9.744, 1.289, 23.671], [5.136, 0.239, 14.232], [4.228, 5.349, 18.033], [4.399, 9.87, 17.858], [9.746, 5.171, 22.206], [7.999, 6.58, 21.718], [2.622, 4.083, 18.186], [5.98, 7.82, 19.123], [2.674, 5.42, 20.102], [7.996, 4.053, 21.913], [8.0, 9.302, 21.908], [8.727, 4.275, 14.985], [2.746, 6.54, 23.676], [8.256, 5.47, 17.888], [2.742, 1.286, 23.661], [0.995, 4.055, 21.918], [6.249, 6.538, 23.671], [2.204, 6.132, 15.301], [9.638, 2.647, 19.916], [4.491, 4.051, 21.908], [7.994, 2.582, 23.3], [9.743, 3.73, 23.732], [4.477, 1.484, 19.485], [0.12, 2.975, 13.166], [0.992, 6.582, 21.722], [2.907, 7.771, 16.279], [0.86, 5.171, 12.157], [8.182, 8.232, 18.01], [2.644, 9.135, 17.376], [8.246, 2.762, 17.755], [6.113, 3.96, 17.584], [5.206, 1.878, 13.702], [10.201, 2.974, 10.298], [8.722, 6.613, 15.609], [2.319, 4.371, 16.171], [0.407, 6.556, 15.105], [8.674, 4.426, 12.057], [2.773, 2.778, 19.816], [1.428, 2.243, 15.315], [2.645, 0.129, 16.253], [9.695, 9.317, 18.685], [2.76, 7.822, 19.08], [5.442, 7.783, 11.786], [6.033, 1.218, 17.896], [8.759, 3.059, 13.814]]}, "structure_after_r2SCAN": {"cell_angstrom": [10.5, 10.5, 29.0], "elements": "Si O O Si O O Si O O O O O O O O O O O Si Si O Si O O O O Si Si O O Si O O Si Si O Si O Si Si O O O O Si Si O O O O O O O Si Si O O O Si Si Si O O Si O O O Si O O O Si O O O O Hf O O O O Hf O O O O Hf O O O O O O Hf O Hf O O Hf O O O O Hf Hf Hf Hf Hf O Hf Hf Hf Hf O Hf Hf Hf O Hf O O O O Hf O Hf O O O O O O O O O O Hf O O Hf O Hf O O O O O Ti O Sr Ti O Sr O O O O Sr O Ti O Sr O Ti", "tags": "00100110100011011001000010011011101100100111100001101101110010010111010111121121111211222212122221221222112121112122112211122111221212221122211211111111111111111111", "positions_angstrom": [[9.808, 4.388, 6.063], [6.827, 3.411, 7.857], [9.549, 6.895, 12.079], [0.954, 9.727, 6.51], [6.502, 7.398, 5.514], [4.84, 6.744, 9.914], [3.016, 4.528, 9.217], [2.878, 5.903, 8.419], [8.441, 7.609, 9.849], [0.759, 0.532, 5.525], [5.803, 4.938, 6.066], [9.678, 7.114, 7.518], [3.13, 5.629, 13.393], [4.435, 1.218, 11.495], [9.866, 4.404, 7.678], [2.826, 8.304, 9.122], [6.574, 5.81, 12.61], [4.779, 7.23, 7.352], [6.358, 0.833, 6.498], [8.535, 0.246, 11.155], [8.28, 4.0, 5.669], [10.03, 7.358, 5.955], [0.396, 3.266, 5.57], [7.738, 0.859, 7.397], [6.424, 4.124, 10.434], [0.888, 8.255, 5.829], [6.811, 3.658, 6.26], [9.473, 8.082, 10.988], [2.556, 9.784, 11.276], [4.859, 0.7, 7.215], [0.065, 4.097, 9.097], [2.413, 7.214, 11.51], [6.319, 1.797, 15.138], [3.263, 0.778, 7.649], [5.835, 3.33, 9.132], [3.101, 4.686, 10.846], [3.914, 7.117, 8.695], [10.159, 9.804, 7.532], [5.745, 0.604, 10.55], [6.037, 6.415, 6.71], [4.265, 3.652, 8.676], [9.133, 1.296, 14.615], [5.905, 1.754, 9.463], [1.624, 3.786, 8.881], [2.426, 5.647, 11.959], [0.844, 1.93, 6.375], [7.196, 6.24, 7.868], [6.655, 10.052, 5.517], [10.175, 5.834, 5.388], [1.81, 1.752, 11.444], [10.141, 5.427, 9.956], [2.39, 1.992, 6.938], [0.416, 8.519, 10.412], [2.958, 0.785, 10.841], [7.415, 8.677, 5.912], [8.674, 9.255, 11.754], [9.685, 1.07, 11.888], [3.108, 0.939, 9.256], [9.21, 0.554, 8.044], [8.287, 7.394, 8.287], [0.272, 2.24, 11.589], [6.299, 2.237, 5.654], [8.869, 8.301, 5.267], [2.046, 8.432, 10.513], [10.222, 1.77, 7.575], [7.061, 0.785, 11.548], [5.508, 9.616, 10.214], [6.985, 4.447, 11.942], [7.6, 8.695, 7.554], [8.895, 0.301, 9.595], [2.43, 9.941, 7.178], [9.944, 5.409, 11.568], [6.405, -0.442, 19.6], [9.953, 7.336, 19.318], [0.943, 2.239, 17.498], [6.332, 8.434, 23.249], [4.544, 6.077, 19.114], [9.746, 4.842, 19.62], [2.834, 8.437, 23.251], [10.096, -0.446, 19.606], [6.761, 9.504, 15.758], [1.198, 6.242, 19.194], [8.445, -0.285, 17.738], [4.578, 6.031, 21.246], [3.883, 1.914, 14.321], [0.997, 4.932, 17.7], [4.577, 2.034, 22.823], [9.83, 5.995, 23.208], [1.08, 8.756, 21.438], [2.83, 3.182, 23.26], [6.857, 3.077, 12.872], [6.328, 0.741, 23.194], [6.166, 2.237, 19.422], [2.831, 9.871, 21.717], [1.072, 0.786, 21.238], [6.332, 9.872, 21.721], [4.576, 0.781, 21.237], [4.032, 1.95, 17.188], [9.832, 9.876, 21.724], [9.832, 8.439, 23.255], [6.35, 5.013, 19.576], [4.581, 8.754, 21.432], [8.081, 0.785, 21.241], [4.582, 7.288, 22.827], [1.179, 1.043, 19.214], [6.576, 9.059, 17.746], [1.078, 2.034, 22.828], [7.817, 0.757, 15.974], [6.325, 3.182, 23.25], [7.843, 1.215, 19.173], [8.012, 6.18, 19.034], [4.695, 0.39, 15.846], [8.083, 7.288, 22.828], [2.747, -0.282, 19.44], [6.328, 4.622, 21.726], [2.829, 4.623, 21.733], [9.824, 3.578, 18.009], [0.81, 8.904, 17.36], [1.081, 7.29, 22.832], [9.828, 0.743, 23.198], [5.234, -0.128, 13.814], [4.295, 4.895, 17.538], [4.512, 9.448, 17.494], [9.83, 4.625, 21.734], [8.084, 6.034, 21.245], [2.734, 3.571, 17.743], [6.063, 7.312, 18.643], [2.77, 4.885, 19.627], [8.081, 3.508, 21.44], [8.084, 8.756, 21.435], [8.707, 3.998, 14.912], [2.831, 5.995, 23.204], [8.326, 4.998, 17.478], [2.826, 0.74, 23.188], [1.08, 3.509, 21.446], [6.334, 5.992, 23.198], [2.188, 5.748, 15.163], [9.746, 2.156, 19.45], [4.576, 3.505, 21.435], [8.078, 2.036, 22.827], [9.828, 3.185, 23.26], [4.578, 0.968, 19.033], [0.139, 2.926, 13.056], [1.076, 6.036, 21.25], [3.008, 7.385, 16.028], [0.903, 5.113, 12.152], [8.269, 7.743, 17.555], [2.742, 8.758, 17.093], [8.318, 2.278, 17.343], [6.228, 3.532, 17.107], [5.328, 1.586, 13.415], [10.208, 2.926, 10.221], [8.674, 6.384, 15.247], [2.361, 3.864, 15.761], [0.416, 6.25, 14.939], [8.716, 4.405, 11.992], [2.839, 2.237, 19.37], [1.477, 1.761, 14.956], [2.755, -0.289, 15.887], [9.779, 8.836, 18.252], [2.831, 7.337, 18.719], [5.455, 7.802, 11.807], [6.162, 0.728, 17.454], [8.774, 2.878, 13.659]]}, "run_times": ["melt and quench of 2 cells with the learned potential PET-MAD, 64 runs (164 atoms): 2,207 to 5,026 s each on 4 vCPUs (AMD EPYC, Intel Xeon).", "r²SCAN relaxation, 128 runs (164 atoms): 118 to 1,129 s each on 16 vCPUs (AMD EPYC, Intel Xeon).", "HSE06 single point, 4 runs (164 atoms): 443 to 894 s each on 16 vCPUs (AMD EPYC, Intel Xeon)."]}